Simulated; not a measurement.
{"formula": "SnGe3O8", "space_group": "Immm", "property": "phonon spectrum", "method": {"name": "harmonic phonons by finite displacements in r²SCAN", "program": "The DFT code for the forces and phonopy 4.13 for the interpolation, with our own scripts for the force constants and sums", "known_error": "In our tests of r²SCAN on insulators without moments, the highest optical frequency at Γ, without any longitudinal shift, was typically 1.3% from the measured one (91 crystals) and the entropy at 298 K 1.2% (62), with nine in ten within about 6 and 4%, but one soft polar mode was 30% too low."}, "notes": ["The force constants are from frozen waves at 5 distinct wavevectors, on a superlattice that is at least 10 Å across.", "The LO–TO splitting is from Born charges and ε∞ found by perturbation theory with r²SCAN.", "The sums over the modes are given whether or not the crystal survives to each temperature, and leave out anharmonicity and thermal expansion.", "An instability between the calculated wavevectors could be missed, as could a weak one to a uniform strain.", "The Debye temperature is that of a Debye spectrum with the same mean frequency, and can lie far from the usual one, which rests on the sound waves.", "The dispersion's lines are in the reciprocal axes of the conventional cell, and run from Γ up to the wave that doubles the primitive cell. A point with * is interpolated, which is least sure for the lowest branches, and can make a real mode imaginary. At ζ = 0 the longitudinal modes have their shift for that direction.", "Wavevectors q are in the reciprocal axes of the conventional cell.", "The values leave out spin–orbit coupling.", "The remaining notes are on the crystal's structure and ground state.", "The gap of an oxide of Zn, Cd, In or tetravalent Sn in r²SCAN is often half the real one."], "values": {"has_imaginary_modes": false, "highest_frequency_cm-1": 857, "optical_frequencies_at_gamma_cm-1": [134, 148, 166, 183, 190, 247, 268, 270, 290, 309, 317, 329, 333, 351, 385, 397, 445, 459, 469, 512, 518, 531, 578, 598, 605, 621, 622, 660, 682, 692, 763, 785, 855], "frequencies_at_zone_boundary_cm-1": {"q = (0, 0, 1)": [101, 114, 143, 161, 170, 176, 190, 248, 277, 279, 292, 307, 321, 329, 340, 352, 366, 372, 377, 420, 470, 514, 523, 537, 573, 582, 609, 619, 639, 665, 689, 695, 715, 762, 807, 844], "q = (1/2, 1/2, 0)": [107, 124, 153, 180, 182, 214, 225, 232, 234, 278, 293, 300, 301, 302, 303, 340, 359, 360, 377, 384, 483, 498, 506, 535, 565, 571, 611, 635, 646, 658, 689, 720, 739, 782, 788, 846], "q = (1/2, 0, 1/2)": [115, 140, 145, 173, 195, 213, 222, 252, 255, 274, 284, 303, 305, 309, 321, 322, 329, 340, 392, 401, 445, 514, 530, 569, 578, 587, 593, 606, 632, 670, 677, 693, 755, 763, 794, 854], "q = (0, 1/2, 1/2)": [138, 145, 148, 149, 183, 191, 193, 210, 232, 241, 278, 292, 295, 320, 331, 333, 401, 404, 410, 416, 461, 463, 491, 496, 576, 582, 591, 618, 657, 678, 690, 696, 732, 762, 819, 856]}, "dispersion_cm-1": {"(ζ, 0, 0)": {"ζ = 0": [0, 0, 0, 134, 148, 166, 183, 191, 247, 268, 270, 290, 309, 317, 329, 333, 351, 388, 397, 445, 459, 512, 518, 525, 578, 598, 605, 610, 621, 660, 682, 692, 756, 763, 785, 855], "ζ = 1/2*": [100, 111, 130, 146, 211, 226, 238, 253, 254, 270, 289, 290, 294, 301, 323, 323, 328, 329, 372, 422, 500, 524, 527, 571, 574, 579, 586, 631, 634, 657, 671, 683, 738, 771, 799, 852], "ζ = 1": [101, 114, 143, 161, 170, 176, 190, 248, 277, 279, 292, 307, 321, 329, 340, 352, 366, 372, 377, 420, 470, 514, 523, 537, 573, 582, 609, 619, 639, 665, 689, 695, 715, 762, 807, 844]}, "(0, ζ, 0)": {"ζ = 0": [0, 0, 0, 135, 148, 166, 183, 190, 247, 268, 270, 290, 317, 325, 333, 342, 385, 397, 445, 459, 459, 469, 512, 518, 531, 578, 598, 605, 622, 660, 667, 682, 763, 785, 815, 855], "ζ = 1/2*": [77, 118, 148, 165, 167, 178, 211, 214, 214, 259, 262, 290, 300, 326, 332, 350, 391, 401, 403, 440, 465, 466, 488, 528, 565, 587, 595, 600, 665, 679, 680, 685, 740, 766, 821, 849], "ζ = 1": [101, 114, 143, 161, 170, 176, 190, 248, 277, 279, 292, 307, 321, 329, 340, 352, 366, 372, 377, 420, 470, 514, 523, 537, 573, 582, 609, 619, 639, 665, 689, 695, 715, 762, 807, 844]}, "(0, 0, ζ)": {"ζ = 0": [0, 0, 0, 134, 148, 166, 190, 198, 268, 270, 290, 309, 317, 326, 329, 351, 385, 397, 412, 445, 459, 469, 518, 531, 535, 578, 598, 605, 621, 622, 682, 692, 763, 785, 791, 855], "ζ = 1/2*": [75, 97, 148, 154, 178, 188, 202, 210, 254, 254, 289, 309, 313, 321, 337, 355, 375, 382, 403, 429, 456, 494, 502, 520, 547, 602, 608, 621, 623, 655, 675, 691, 739, 774, 804, 856], "ζ = 1": [101, 114, 143, 161, 170, 176, 190, 248, 277, 279, 292, 307, 321, 329, 340, 352, 366, 372, 377, 420, 470, 514, 523, 537, 573, 582, 609, 619, 639, 665, 689, 695, 715, 762, 807, 844]}}, "density_of_states": {"bin_width_cm-1": 50, "percent_of_modes": [0, 1, 7, 8, 8, 10, 10, 8, 3, 6, 5, 8, 5, 8, 4, 5, 3, 2]}, "mean_frequency_cm-1": 430, "mean_frequency_by_element_cm-1": {"Sn": 231, "Ge": 274, "O": 514}, "debye_temperature_of_the_mean_frequency_K": 825, "widest_gap_cm-1": 22, "branch_groups": [{"branches": 35, "range_cm-1": [0, 822], "kinetic_energy_percent": {"O": 66, "Ge": 26}}, {"branches": 1, "range_cm-1": [844, 857], "kinetic_energy_percent": {"O": 98}}], "zero_point_energy_meV_per_atom": 80.0, "vibrational_free_energy_meV_per_atom": {"50 K": 80, "100 K": 79, "200 K": 73, "298 K": 61, "600 K": -9, "1000 K": -156}, "vibrational_entropy_J_per_K_mol_atoms": {"50 K": 0.5, "100 K": 2.6, "200 K": 8.8, "298 K": 14.9, "600 K": 29.1, "1000 K": 41.0}, "isochoric_heat_capacity_J_per_K_mol_atoms": {"50 K": 1.4, "100 K": 5.5, "200 K": 12.9, "298 K": 17.4, "600 K": 22.5, "1000 K": 24.0}, "isochoric_specific_heat_at_298_K_J_per_g_K": 0.449, "mean_on_site_force_constant_N_per_m": {"Sn": 516, "Ge": 397, "O": 284}, "rms_displacement_along_one_axis_at_298_K_Å": {"Sn": 0.051, "Ge": 0.053, "O": 0.066}, "rms_displacement_along_one_axis_at_0_K_Å": {"Sn": 0.028, "Ge": 0.033, "O": 0.05}, "rms_displacement_by_axis_at_298_K_Å": {"Sn": {"a": 0.043, "b": 0.058, "c": 0.051}, "Ge": {"a": 0.047, "b": 0.052, "c": 0.061}, "O": {"a": 0.057, "b": 0.068, "c": 0.072}}}, "structure": {"cell": {"a": 5.914, "b": 6.322, "c": 6.424}, "sites": [["Sn", "2a", 0, 0, 0], ["Ge", "2b", 0, 0.5, 0.5], ["Ge", "4f", 0.2527, 0.5, 0], ["O", "4i", 0, 0, 0.3144], ["O", "4j", 0.5, 0, 0.3107], ["O", "8n", 0.2667, 0.1998, 0]], "relaxed_in": "r²SCAN", "starting_structure": "an ordered model of a disordered alloy, made by putting other elements into a structure from the Materials Project or the Crystallography Open Database and relaxing it with the learned potential PET-OMat"}, "ground_state": {"method": "r²SCAN", "program": "dft", "energy_above_hull_meV_per_atom": 42, "magnetic_order": "none"}, "notes_on_the_results": {"notes": ["The optical frequencies at Γ are without the shift of the longitudinal modes, which takes none above the highest.", "The zone's boundary is listed only where a wave doubles the cell. The softest mode there has 54% of its kinetic energy on Sn, 33% on Ge and 12% on O, and moves the atoms mostly along b. Sn moves furthest."]}, "run_times": {"this_property": ["r²SCAN single point, 15 runs (12 atoms, 6×6×6 k-mesh): 10 to 28 s each on 4 vCPUs (Intel Xeon), summing to 6.3 min.", "r²SCAN single point, 41 runs (24 atoms, 108 k-points): 9 to 18 s each on 16 vCPUs (AMD EPYC), summing to 9.3 min.", "r²SCAN DFPT permittivity and Born charges with their ground state (12 atoms, 5×5×5 k-mesh, further k-points of its own for the field's response): 19 s on 16 vCPUs (AMD EPYC).", "phonopy, phonon spectrum and thermal properties from given force constants (12 atoms): 8 s on 4 vCPUs (AMD EPYC).", "phonopy, phonon density of states from given force constants (12 atoms): 5 s on 4 vCPUs (AMD EPYC).", "phonopy, phonon dispersion from given force constants (12 atoms): 1 s on 4 vCPUs (AMD EPYC).", "Together these used 3.0 vCPU-hours."]}}